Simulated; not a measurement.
{"formula": "Al2GeSe", "space_group": "I-42d", "property": "surface energy and band edges", "of": {"face": "(1 0 1)", "termination": "half a plane of Al, with Se at 0.64 Å beneath it as cut"}, "method": {"name": "r²SCAN on a slab, with HSE06 for the band edges that are marked so", "program": "dft", "known_error": "In our tests on ten faces, ionisation energies were on average 0.4 eV off in HSE06 and 0.8 in r²SCAN, and up to 1.1 and 1.7 too low (MgO), and seven faces' affinities 0.3 and 0.4 eV off on average, and up to 0.9 and 1.2; the surface energy is untested."}, "notes": ["The band edges are the crystal's own, and leave out the face's states in the gap.", "The cut leaves half of one plane on each side, and a face that ends in a whole plane can have very different values.", "The cut breaks 8.1 Al–Se (2.55 Å) and 2.7 Al–Ge (2.43 Å) bonds per nm², for the two new faces together.", "The slab is bare and stoichiometric. A learned potential (PET-OMat) chose its cut and starting positions, from which r²SCAN relaxed it, with its middle held. A reconstruction may have been missed.", "The remaining notes are on the crystal's structure and ground state.", "The gap in r²SCAN is typically 20 to 30% too narrow, by our tests."], "caution": "Some of these results are doubtful; see the notes after them.", "structure": {"cell": {"a": 5.723, "c": 11.576}, "sites": [["Al", "8d", 0.2317, 0.25, 0.125], ["Ge", "4a", 0, 0, 0], ["Se", "4b", 0, 0, 0.5]], "relaxed_in": "r²SCAN", "starting_structure": "a calculated one from the Alexandria database", "slab": {"atoms": 64, "thickness_A": 20.5, "surface_cell": {"a": 5.72, "b": 12.91, "gamma": 90.0}}}, "values": {"surface_energy_J_per_m2": 0.93, "ionisation_energy_eV": 5.08, "electron_affinity_eV": 3.55, "ionisation_energy_hse06_eV": 5.24, "electron_affinity_hse06_eV": 3.44, "gap_at_face_eV": 0.46, "filled_surface_states_above_valence_top_eV": 0.55, "empty_surface_states_below_conduction_bottom_eV": 0.53, "tensile_surface_stress_averaged_over_directions_N_per_m": 1.8, "outer_atoms_move_out_from_slab_middle_A": {"Al": -0.69}}, "ground_state": {"method": "r²SCAN", "program": "dft", "energy_above_hull_meV_per_atom": 13, "magnetic_order": "none"}, "notes_on_the_results": {"notes": ["Relaxing moves Al atoms by up to 1.4 Å, so the values are of a face that has rearranged, and may no longer end as it was cut.", "Another cut of this face gives 0.93 J/m², as the mean of its two sides.", "Another cut of this face gives 0.9 J/m², as the mean of its two sides.", "Another cut of this face, which the learned potential puts about as low or lower, wasn't calculated to the end or failed a check."]}, "run_times": {"this_property": ["The learned potential PET-OMat, first guess at the structure, which DFT may not use (8 atoms): 10 s on 4 vCPUs (AMD EPYC).", "The learned potential PET-OMat, screening and relaxations of candidate slabs, 3 runs (at most 128 atoms): from 77 s (1 face) to 5.5 min (13 faces) on 16 vCPUs (AMD EPYC), summing to 8.2 min.", "r²SCAN relaxation in a fixed cell, 11 runs (cell with vacuum): from 18 s (24 atoms, 9 k-points, 6 steps) to 2.6 min (64 atoms, 21 k-points, 6 steps) on 16 vCPUs (AMD EPYC), summing to 12 min.", "r²SCAN single point, 10 runs: from 12 s (8 atoms, 54 k-points) to 1.9 min (8 atoms, 1,040 k-points) on 4 vCPUs, summing to 6.8 min.", "r²SCAN single point, 18 runs: from 15 s (40 atoms, 9 k-points, cell with vacuum) to 3.9 min (64 atoms, 50 k-points, cell with vacuum) on 16 vCPUs (AMD EPYC), summing to 18 min.", "r²SCAN single point with band energies, 4 runs (cell with vacuum): from 42 s (40 atoms, 9 k-points, bands at 20 k-points) to 2.0 min (64 atoms, 15 k-points, bands at 18 k-points) on 16 vCPUs (AMD EPYC), summing to 4.9 min.", "r²SCAN single point with band energies (8 atoms, 75 k-points, bands at 1 k-point): 12 s on 4 vCPUs (Intel Xeon).", "HSE06 single point with band energies (8 atoms, 75 k-points, bands at 6 k-points): 26 s on 16 vCPUs (AMD EPYC).", "HSE06 single point, 5 runs (cell with vacuum): from 2.2 min (24 atoms, 4 k-points) to 72 min (48 atoms, 6 k-points) on 16 vCPUs (AMD EPYC), summing to 2.5 h.", "Together these used 52 vCPU-hours.", "These runs were for 6 cuts of its faces together."]}}